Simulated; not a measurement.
{"formula": "La11Mn3C18", "space_group": "R-3", "property": "elastic stiffness", "method": {"name": "r²SCAN, from the stresses under strains of about 1% with the atoms relaxed, at 0 K", "program": "dft", "known_error": "In our tests of r²SCAN on semiconductors and insulators without moments, the bulk modulus was typically 6% from the measured one (167 crystals), and the shear modulus 4%, mostly too high (57)."}, "notes": ["The constants are the independent ones, in Voigt's notation, with x along a and y in the plane of a and b.", "The first three moduli are a polycrystal's, as Hill's means of Reuss's and Voigt's bounds, and they give the sound speeds and the Debye temperature. The hydrostatic bulk modulus is a single crystal's, in the limit of zero pressure. The minimum conductivity is Cahill's estimate of what vibrations alone would carry in the same solid fully disordered, at high temperature, and isn't the crystal's.", "An elastically stable crystal can still have unstable vibrations.", "The remaining notes are on the crystal's structure and ground state.", "In an intermetallic compound, boride, carbide or silicide of a transition metal, the gap in r²SCAN can be too wide as well as too narrow."], "values": {"bulk_modulus_GPa": 106, "shear_modulus_GPa": 49.4, "young_modulus_GPa": 128, "poisson_ratio": 0.3, "elastically_stable": true, "elastic_constants_GPa": {"C11": 194, "C12": 83.8, "C13": 54.4, "C33": 186, "C44": 36.7, "C14": -0.3, "C15": 0.8}, "density_g_per_cm3": 5.93, "hydrostatic_bulk_modulus_GPa": 106, "bulk_modulus_bounds_GPa": [106, 107], "shear_modulus_bounds_GPa": [47.7, 51.1], "universal_anisotropy_index": 0.37, "bulk_over_shear_modulus": 2.15, "young_moduli_along_x_y_z_GPa": [152, 152, 165], "linear_compressibilities_along_x_y_z_per_TPa": [2.88, 2.88, 3.69], "longitudinal_sound_speed_km_per_s": 5.39, "transverse_sound_speed_km_per_s": 2.89, "mean_sound_speed_km_per_s": 3.22, "debye_temperature_K": 375, "minimum_lattice_thermal_conductivity_W_per_m_K": 0.95}, "structure": {"cell": {"a": 15.227, "c": 15.966}, "sites": [["La", "6c", 0, 0, 0.1348], ["La", "6c", 0, 0, 0.3615], ["La", "18f", 0.0843, 0.2417, 0.419], ["La", "18f", 0.0889, 0.5151, 0.7474], ["La", "18f", 0.0899, 0.2421, 0.7512], ["Mn", "18f", 0.0039, 0.3285, 0.2498], ["C", "18f", 0.0434, 0.2477, 0.5849], ["C", "18f", 0.0471, 0.2387, 0.2492], ["C", "18f", 0.0486, 0.2532, 0.9164], ["C", "18f", 0.0661, 0.1611, 0.2489], ["C", "18f", 0.0823, 0.1873, 0.9163], ["C", "18f", 0.0841, 0.1877, 0.5849]], "relaxed_in": "r²SCAN", "starting_structure": "a measured one from the Crystallography Open Database"}, "ground_state": {"method": "r²SCAN", "program": "dft", "energy_above_hull_meV_per_atom": 0, "magnetic_order": "none"}, "run_times": {"this_property": ["r²SCAN relaxation in a fixed cell for the elastic constants, 5 runs (64 atoms, 54 k-points): from 92 s (5 steps) to 4.6 min (6 steps) on 16 vCPUs (AMD EPYC), summing to 19 min."]}}